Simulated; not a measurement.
{"step": "Sc(cyclo[CCHCHCHCH])(Me-amd)(Cp)* → Sc(Me-amd)(Cp)* + cyclo[CCHCHCHCH]*", "abbreviations": {"Me-amd": "N,N'-dimethylacetamidinate, C4H9N2", "Cp": "cyclopentadienyl, C5H5"}, "face": "ScSi(010)", "about": "Part of a network of reactions for the thermal atomic layer deposition of ScSi on itself. The slab was cut from the crystal at rev-vdW-DF2's lattice (a = 3.975, b = 9.870, c = 3.658 Å), and is 7.6 Å thick, with its lowest 50% of atoms held and Sc and Si outermost. In rev-vdW-DF2 it had the lowest surface energy of 26 endings of 9 low-index faces that aren't polar, each in its smallest cell, at chemical potentials midway between those of the film's equilibria with its two neighbouring solids. In rev-vdW-DF2's tests of this slab with Cl, CO and an adatom, a finer k-mesh than the energies' moved an energy of adsorption by up to 0.01 eV (0.6%), a wider cell (where the site was the same) by 0.007 eV (0.3%), and more held layers by 0.02 eV (1.1%), where the percentages are of those energies' mean size. Its low work function can bring the program's warning of density in the vacuum, but 7.5 Å more vacuum moved the energies of HN(CH₃)₂, CH₃ and Br by at most 0.001 eV (0.1% of their binding).", "method": "Plane-wave PAW DFT in our DFT code. rev-vdW-DF2 made the structures and vibrations, from starts that learned potentials proposed, and r²SCAN+rVV10, optB88-vdW and RPBE are single points on those structures. optB88-vdW is close kin to rev-vdW-DF2, so their agreement shows little, and RPBE has no dispersion, so it binds large fragments too weakly. A star marks what is adsorbed. Each fragment is alone in its cell on a clean face, where a film that grows is crowded and rough. Energies are electronic, with no zero-point energy unless they say so. The slab is Sc44Si44, with its lowest 44 atoms held, in a cell of 1.60 nm² by 25 Å, with a dipole correction. Its k-mesh is 2×2 shifted for structures and 2×2 shifted for energies, which are extrapolated from a Gaussian smearing of 0.2 eV. Each energy had a search for lower electronic states. rev-vdW-DF2's also tested for a magnet, and the other methods have spin only where it found one. Wavenumbers are with the slab held still, so by the reduced mass the stretch of a bond to one of its atoms is too low, by up to about half where that atom is much the lighter. Reactants and products are each at their lowest found, and apart, from runs that aren't among those timed here. Atoms count as bonded within 1.22 times the sum of their covalent radii plus 0.1 Å, and hollows of different stacking aren't told apart.", "search": "The learned potential PET-MAD began 32 scans, and refined the lowest, which it also tried at 24 other places. Another learned potential climbed from 32 copies of the lowest tops. DFT tried 1 of the lowest paths, and a lower one may exist. Moves between sites and conformers are taken to be faster than the step. One calculator jumped between all these structures, which is the likely cause of any warning on its trajectory's energy.", "known_errors": ["Against 15 barriers of small molecules on Ru, Rh, Ir and NiAl, derived from measurements (three are those of functionals that match molecular beams, one of them RPBE), the mean absolute error was 0.41 eV (46% of the mean size) in rev-vdW-DF2, 0.50 (55%) in r²SCAN+rVV10, 0.35 (39%) in optB88-vdW and 0.16 (18%) in RPBE. On average rev-vdW-DF2 put the 7 from the gas 0.56 eV (77%) too low, the 5 splittings on the surface 0.29 eV (31%) too low and the 3 recombinations 0.28 eV (22%) too high. In rev-vdW-DF2, 29 differences between them of over 0.2 eV (0.87 on average) were 58% off, and 86% had the right sign. So rev-vdW-DF2 missed our pass mark (0.2 eV and 25%, with differences under 50% off and 85% right in sign). RPBE met it. Trends between faces are barely tested. No measured case had a halogen, a precursor or a large ligand, or was on Mo or a silicide.", "In all 26 whole reactions that were checked against tabulated enthalpies (of metal halides, carbonyls and RuO₄), all four methods put the way from the gaseous precursor to the film too far uphill, by a mean 1.6 to 1.9 eV a molecule (47% to 57% of the mean size). Their spread doesn't show this error, and how it's shared among the steps is unknown.", "A random 162 steps were searched again on PET-MAD alone, about three times as hard and from another seed. In rev-vdW-DF2 its top was over 0.1 eV lower (about 14% of a typical barrier) in 24, and that much higher in 11. Only 10 of the lower ones were converged saddles that lead to the products, and those were at most 0.5 eV lower.", "As a test of the program alone, VASP made r²SCAN+rVV10 single points on the same structures for 1099 steps of smaller fragments without spin. Its barriers differed from our DFT code's by a mean 0.004 eV (0.6% of their mean size), and by at most 0.03."], "outcome": "The top is a saddle that was converged on DFT's forces, with a negative curvature along its mode. DFT relaxations from its two sides gave the structures before and after it. Those could stop at 0.05 eV/Å, so either may be a shelf and no true minimum. The saddle's mode hardly changes the reacting Sc–C distance, so it's mainly another motion, such as a turn, a slide or an approach to the slab.", "top_above_the_reactants_eV": {"rev-vdW-DF2": 0.28, "r²SCAN+rVV10": 0.31, "optB88-vdW": 0.24, "RPBE": 0.16, "range": "0.15 eV, 61% of their mean size (0.07 eV without RPBE)"}, "reaction_energy_eV": {"rev-vdW-DF2": -0.04, "r²SCAN+rVV10": 0.05, "optB88-vdW": 0.0, "RPBE": -0.36, "range": "0.41 eV, 364% of their mean size (0.09 eV without RPBE)", "signs": "differ"}, "rates": {"about": "By transition-state theory, at kT/h over the highest in free energy of the top and the two sides, with no tunnelling, diffusion or count of equivalent paths. Where two fragments meet, a constant is per site, and is to be multiplied by both coverages. The adsorbate's atoms vibrate harmonically on a rigid slab, with imaginary modes and those under 50 cm⁻¹ raised to that, which understates the entropy of what is loosely bound.", "°C": [200, 300, 400], "forward": {"rev-vdW-DF2_zero_point_change_to_the_top_eV": -0.05, "rev-vdW-DF2_prefactor_over_the_top_at_300_°C_per_s": "7.0e+12", "log10_rate_constant_per_s": {"rev-vdW-DF2": [10.4, 10.9, 11.2], "r²SCAN+rVV10": [10.1, 10.6, 11.0], "optB88-vdW": [10.8, 11.2, 11.5], "RPBE": [11.7, 11.9, 12.1], "range": [1.6, 1.3, 1.1], "range_without_RPBE": [0.7, 0.6, 0.5]}}, "backward": {"rev-vdW-DF2_zero_point_change_to_the_top_eV": 0.03, "rev-vdW-DF2_prefactor_over_the_top_at_300_°C_per_s": "1.5e+12", "log10_rate_constant_per_s": {"rev-vdW-DF2": [8.5, 9.2, 9.6], "r²SCAN+rVV10": [9.1, 9.7, 10.0], "optB88-vdW": [9.3, 9.8, 10.2], "RPBE": [6.4, 7.4, 8.1], "range": [2.9, 2.4, 2.1], "range_without_RPBE": [0.8, 0.6, 0.6]}}}, "in_rev-vdW-DF2": {"apart": {"Sc(cyclo[CCHCHCHCH])(Me-amd)(Cp)*": "Sc to 4 Sc and 1 Si; N to 1 Sc (×2); C to 1 Sc (×6); H to 1 Sc", "Sc(Me-amd)(Cp)*": "Sc to 4 Sc and 1 Si; N to 1 Sc (×2)", "cyclo[CCHCHCHCH]*": "C to 2 Sc; C to 1 Sc (×4)"}, "along_the_path": {"before": {"eV_against_the_top_on_the_structures_mesh": -0.28, "parting_Sc1–C27_Å": 2.26, "bonded": "Sc to 4 Sc and 1 Si; N to 1 Sc (×2); C to 1 Sc (×6); H to 1 Sc"}, "top": {"eV_against_the_top_on_the_structures_mesh": 0.0, "parting_Sc1–C27_Å": 2.5, "bonded": "Sc to 3 Sc and 1 Si; C to 1 Sc (×5); N to 1 Sc (×2); H to 1 Sc"}, "after": {"eV_against_the_top_on_the_structures_mesh": -0.36, "parting_Sc1–C27_Å": 4.33, "bonded": "Sc to 4 Sc and 1 Si; N to 1 Sc (×2); C to 1 Sc (×5); C to 2 Sc"}}, "at_the_top": {"bonds_to_the_slab_Å": {"Sc1–Si(s)": [2.77], "Sc1–Sc(s)": [3.19, 3.48, 3.49], "C2–Sc(s)": [2.82], "N6–Sc(s)": [2.22], "N12–Sc(s)": [2.24], "C25–Sc(s)": [2.65], "H26–Sc(s)": [2.23], "C27–Sc(s)": [2.33], "C30–Sc(s)": [2.52], "C34–Sc(s)": [2.76]}, "own_bonds_Å": {"Sc1–N6": 2.59, "C2–N6": 1.46, "Sc1–C7": 2.55, "N6–C7": 1.35, "C7–C8": 1.5, "Sc1–N12": 2.4, "C7–N12": 1.36, "N12–C13": 1.47, "Sc1–C17": 2.57, "Sc1–C19": 2.5, "C17–C19": 1.41, "Sc1–C21": 2.47, "C19–C21": 1.43, "Sc1–C23": 2.53, "C21–C23": 1.42, "Sc1–C25": 2.58, "C17–C25": 1.42, "C23–C25": 1.43, "Sc1–C27": 2.5, "C27–C28": 1.45, "C28–C30": 1.42, "C30–C32": 1.43, "C27–C34": 1.45, "C32–C34": 1.41}, "bader_charge_e": -1.42, "bader_charges_e": {"Sc1": 1.57, "C2": 0.3, "N6": -1.22, "C7": 0.85, "C8": 0.02, "N12": -1.23, "C13": 0.31, "C17": -0.11, "C19": -0.14, "C21": -0.17, "C23": -0.15, "C25": -0.28, "C27": -0.61, "C28": -0.13, "C30": -0.25, "C32": -0.14, "C34": -0.14}, "work_function_eV": {"clean": 2.94, "with_it": 2.95}, "d_band_centre_of_the_bonded_atoms_when_clean_eV": 1.38, "largest_move_of_a_slab_atom_Å": 0.39, "wavenumbers_cm-1": "46i 52 62 71 98 106 111 113 122 134 141 151 157 166 170 191 194 205 244 251 261 272 280 294 311 322 335 401 464 510 584 592 594 596 629 682 697 736 761 766 774 797 810 814 817 826 829 864 918 937 978 987 991 1014 1020 1021 1037 1043 1053 1063 1079 1092 1101 1116 1119 1122 1141 1232 1246 1321 1329 1348 1350 1357 1367 1368 1389 1393 1407 1409 1412 1419 1421 1440 1443 1464 1482 2840 2872 2884 2898 2926 2926 2965 2967 3014 3053 3063 3063 3095 3120 3133 3143 3153 3171", "structure_Å": "Sc1 0.00 0.00 2.29; C2 -3.59 0.52 2.90; H3 -3.40 -0.05 3.83; H4 -4.10 -0.19 2.21; H5 -4.31 1.33 3.12; N6 -2.38 1.02 2.25; C7 -1.60 1.87 2.94; C8 -2.00 2.41 4.29; H9 -2.69 1.74 4.81; H10 -1.13 2.59 4.93; H11 -2.52 3.38 4.16; N12 -0.49 2.34 2.30; C13 0.26 3.40 2.98; H14 0.96 3.86 2.26; H15 -0.39 4.22 3.33; H16 0.86 3.03 3.83; C17 0.84 -2.16 3.42; H18 1.84 -2.53 3.20; C19 0.49 -1.23 4.42; H20 1.19 -0.74 5.09; C21 -0.92 -1.02 4.35; H22 -1.49 -0.40 5.03; C23 -1.43 -1.83 3.31; H24 -2.48 -1.94 3.01; C25 -0.34 -2.52 2.71; H26 -0.42 -3.45 2.11; C27 2.47 0.37 2.30; C28 3.10 1.67 2.45; H29 2.60 2.62 2.35; C30 4.48 1.55 2.79; H31 5.13 2.37 3.11; C32 4.77 0.16 2.85; H33 5.72 -0.29 3.13; C34 3.57 -0.54 2.57; H35 3.51 -1.63 2.55; Si(s) -0.34 0.04 -0.46; Sc(s) -0.10 2.73 0.13; Sc(s) 2.30 -0.43 0.13; Sc(s) -0.66 -2.59 0.07; Sc(s) -2.98 0.62 0.15; Sc(s) 5.05 1.58 0.34"}}, "notes": ["Whatever has over nine atoms other than H is in a wider cell than the rest. Each energy is taken against its own cell's clean slab."], "doubts": ["Some of these results are doubtful; see the notes after them."], "notes_on_the_results": {"doubts": ["Sc(cyclo[CCHCHCHCH])(Me-amd)(Cp)* has a ring that lies on the slab, and holds its Sc by only one carbon, so it's well on the way to splitting."]}, "run_times": ["a search for a fragment's poses with the learned potential PET-MAD (123 atoms): 2,239 s on 16 vCPUs (Intel Xeon).", "a search for a step's saddles with the learned potential PET-MAD (123 atoms): 2,563 s on 16 vCPUs (AMD EPYC).", "rev-vdW-DF2 search for a saddle and its ends in our DFT code, with the learned potential PET-MAD choosing the steps (123 atoms): 3,973 s on 16 vCPUs (AMD EPYC).", "rev-vdW-DF2 relaxation of a slab in our DFT code (88 atoms): 95 s on 16 vCPUs (Intel Xeon).", "rev-vdW-DF2 single point on a slab in our DFT code, with a search for lower electronic states, 3 runs (88 to 123 atoms): 84 to 393 s each on 16 vCPUs (AMD EPYC, Intel Xeon).", "r²SCAN+rVV10 single point on a slab in our DFT code, with a search for lower electronic states, 2 runs (88 to 123 atoms): 126 to 238 s each on 16 vCPUs (AMD EPYC).", "optB88-vdW single point on a slab in our DFT code, with a search for lower electronic states, 2 runs (88 to 123 atoms): 44 to 48 s each on 16 vCPUs (AMD EPYC, Intel Xeon).", "RPBE single point on a slab in our DFT code, with a search for lower electronic states, 2 runs (88 to 123 atoms): 42 to 71 s each on 16 vCPUs (AMD EPYC, Intel Xeon).", "searches for saddles and their ends with a learned potential, and not DFT (123 atoms): 33 s on one shared H100.", "rev-vdW-DF2 force constants of an adsorbate by finite differences in our DFT code, 6 runs (123 atoms): 671 to 4,469 s each on 16 vCPUs (AMD EPYC, Intel Xeon)."]}